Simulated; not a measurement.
{"formula": "SrAg6In2", "space_group": "P4/mmm", "property": "relaxed structure and formation energy", "method": {"name": "r²SCAN", "program": "dft", "known_error": "On alloys and other crystals with few anions or none in our tests, it missed measured formation enthalpies by 0.05 eV per atom and volumes by 1.5% on average. Its competing phases and elements may have used any of our builds. Put on one zero, their energies agreed within 0.13 meV per atom in nine of ten, but about one magnetic run in fifty ended in another state."}, "notes": ["A learned potential took the relaxation's first steps, and DFT finished it. No distortion of lower symmetry was looked for, except any that an order of spins or orbitals brings, so the crystal may be unstable against one.", "The hull is built from a list of measured and predicted phases of these elements, in the same method. Most of those were relaxed by a learned potential and then loosely by DFT, which in a few left the potential's cell as it was.", "In our tests the cohesive energies of 22 transition metals missed by 0.4 eV per atom on average, and a compound carries its elements' errors in proportion.", "The states at the Fermi level are averaged over about 0.1 eV.", "A label such as Ag1 counts that element's sites, in the structure's order.", "The formation energy is relative to fcc Sr (ferromagnetic in r²SCAN, unlike the real metal; the moments lower that metal by about 8 meV per Sr atom), fcc Ag and tetragonal In.", "Our list of phases has no other structure of this formula, so none was compared."], "structure": {"cell": {"a": 4.665, "c": 9.097}, "sites": [["Sr", "1a", 0, 0, 0], ["Ag", "1b", 0, 0, 0.5], ["Ag", "1d", 0.5, 0.5, 0.5], ["Ag", "4i", 0, 0.5, 0.3214], ["In", "2h", 0.5, 0.5, 0.1573]], "relaxed_in": "r²SCAN", "before_relaxation": {"source": "a calculated one from the Alexandria database", "space_group": "P4/mmm", "cell": {"a": 4.668, "c": 9.336}, "sites": [["Sr", "1a", 0, 0, 0], ["Ag", "1b", 0, 0, 0.5], ["Ag", "1d", 0.5, 0.5, 0.5], ["Ag", "4i", 0, 0.5, 0.3177], ["In", "2h", 0.5, 0.5, 0.1539]]}}, "values": {"formation_energy_eV_per_atom": -0.152, "energy_above_hull_meV_per_atom": 55, "cohesive_energy_eV_per_atom": 2.8, "band_gap_eV": 0.0, "states_at_fermi_level_per_eV_per_atom": 0.38, "unenhanced_sommerfeld_coefficient_mJ_per_K2_per_mol_of_atoms": 0.89, "density_g_per_cm3": 8.09, "volume_Å3_per_atom": 22.0, "magnetic_order": "none", "dimensions_of_bonding": 3, "is_polar": false, "nearest_neighbours_Å": {"Ag–In": 2.77, "Ag–Ag": 2.84, "Sr–In": 3.6}, "neighbours": {"Sr": "8 In at 3.60 Å and 8 Ag at 3.74 Å", "Ag1": "12 Ag (8 at 2.84 and 4 at 3.30 Å) [distorted cuboctahedron]", "Ag2": "12 Ag (8 at 2.84 and 4 at 3.30 Å) and 2 In at 3.12 Å", "Ag3": "2 In at 2.77 Å, 9 Ag (4 at 2.84, 1 at 3.25 and 4 at 3.30 Å) and 2 Sr at 3.74 Å", "In": "5 Ag (4 at 2.77 and 1 at 3.12 Å), 1 In at 2.86 Å and 4 Sr at 3.60 Å"}, "lowest_mixture_of_other_formulas": [{"formula": "Ag", "share_of_atoms": 0.667}, {"formula": "SrIn2", "space_group": "P6_3/mmc", "share_of_atoms": 0.333, "formation_energy_eV_per_atom": -0.621, "structure_is_from": "the Materials Project"}], "energy_above_that_mixture_meV_per_atom": 55}, "notes_on_the_results": {"notes": ["No lower state came from starting with parallel spins."]}, "run_times": {"relaxation_and_ground_state": ["The learned potential PET-MAD, first guess at the structure, which DFT may not use (9 atoms): 14 s on 4 vCPUs (AMD EPYC).", "r²SCAN single point, 5 runs (9 atoms): from 10 s (192 k-points, light settings) to 20 s (432 k-points) on 4 vCPUs (AMD EPYC), summing to 72 s.", "r²SCAN relaxation (9 atoms, 192 k-points, 7 steps): 23 s on 4 vCPUs (AMD EPYC).", "r²SCAN relaxation (9 atoms, 432 k-points, 6 steps): 15 s on 16 vCPUs (Intel Xeon).", "r²SCAN single point with band energies (9 atoms, 216 k-points, bands at 121 k-points): 11 s on 16 vCPUs (AMD EPYC).", "Together these used 14 vCPU-minutes."]}}